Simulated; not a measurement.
{"series": "CNC(CH3)NC*, on the clean faces of conductors", "what_changes": "the face", "about": "These values are gathered from the members' own records, and the series may have further members that aren't given here. A pair of members is compared in the methods that have both. The methods disagree on it if two put it in opposite orders, each by more than any stated margin, and it's otherwise too close to tell if one is within that margin. Signs are counted likewise. A percentage is null where the mean size is within the margin. Agreement between methods doesn't show that they're right.", "quantities": [{"quantity": "the energy of 4 CH4(g) + 2 NH3(g) → CNC(CH3)NC* + 9.5 H2(g), in eV", "methods_and_checks": ["Plane-wave PAW DFT. rev-vdW-DF2 made the structures and vibrations, from starts that learned potentials proposed, and r²SCAN+rVV10, optB88-vdW and RPBE are single points on those structures. optB88-vdW is close kin to rev-vdW-DF2, so their agreement shows little, and RPBE has no dispersion, so it binds large fragments too weakly. A star marks what is adsorbed. Each fragment is alone in its cell on a clean face, where a film that grows is crowded and rough. Energies are electronic, with no zero-point energy unless they say so. Against 9 binding energies of H, O and small molecules on Ru, Rh and Ir, derived from measurements, the mean absolute error was 0.33 eV (29% of the mean size) in rev-vdW-DF2, 0.49 (43%) in r²SCAN+rVV10, 0.33 (29%) in optB88-vdW and 0.29 (25%) in RPBE. In rev-vdW-DF2, all of them were too strong. RPBE's error is mostly that of NH₃ and two alkanes, which it binds too weakly or not at all. In rev-vdW-DF2, 7 differences between them of over 0.2 eV (0.61 on average) were 25% off, and 100% had the right sign. So rev-vdW-DF2 missed our pass mark (0.2 eV and 25%, with differences under 50% off and 85% right in sign). Trends between faces are barely tested. No measured case had a halogen, a precursor or a large ligand, or was on Mo or a compound."], "members": [{"member": "Co(0001)", "rev-vdW-DF2": 5.16, "r²SCAN+rVV10": 6.35, "optB88-vdW": 5.12, "RPBE": 6.91}, {"member": "CoSi(100)", "rev-vdW-DF2": 6.21, "r²SCAN+rVV10": 6.98, "optB88-vdW": 6.08, "RPBE": 7.56}, {"member": "Ni(111)", "rev-vdW-DF2": 4.92, "r²SCAN+rVV10": 5.89, "optB88-vdW": 4.88, "RPBE": 6.6}, {"member": "Rh(111)", "rev-vdW-DF2": 4.63, "r²SCAN+rVV10": 5.27, "optB88-vdW": 4.63, "RPBE": 6.29}, {"member": "Ru(0001)", "rev-vdW-DF2": 4.58, "r²SCAN+rVV10": 5.28, "optB88-vdW": 4.58, "RPBE": 6.25}, {"member": "Ru(10-15)", "rev-vdW-DF2": 4.03, "r²SCAN+rVV10": 4.64, "optB88-vdW": 4.15, "RPBE": 6.2}], "agreement": {"margin": 0.05, "all methods but RPBE": {"on_each_member's_sign": {"agree": 6, "disagree": 0}, "on_each_pair's_order": {"agree": 14, "disagree": 0, "too_close_to_tell": 1}}, "all methods": {"on_each_member's_sign": {"agree": 6, "disagree": 0}, "on_each_pair's_order": {"agree": 13, "disagree": 0, "too_close_to_tell": 2}}, "r²SCAN+rVV10 against rev-vdW-DF2": {"on_each_member's_sign": {"agree": 6, "disagree": 0}, "on_each_pair's_order": {"agree": 14, "disagree": 0, "too_close_to_tell": 1}, "mean_difference": 0.813, "mean_absolute_difference_as_percent_of_the_mean_size": 16.5, "mean_absolute_difference_in_changes_between_members_as_percent_of_their_mean_size": 30.6}, "optB88-vdW against rev-vdW-DF2": {"on_each_member's_sign": {"agree": 6, "disagree": 0}, "on_each_pair's_order": {"agree": 14, "disagree": 0, "too_close_to_tell": 1}, "mean_difference": -0.015, "mean_absolute_difference_as_percent_of_the_mean_size": 1.1, "mean_absolute_difference_in_changes_between_members_as_percent_of_their_mean_size": 10.9}, "RPBE against rev-vdW-DF2": {"on_each_member's_sign": {"agree": 6, "disagree": 0}, "on_each_pair's_order": {"agree": 13, "disagree": 0, "too_close_to_tell": 2}, "mean_difference": 1.71, "mean_absolute_difference_as_percent_of_the_mean_size": 34.8, "mean_absolute_difference_in_changes_between_members_as_percent_of_their_mean_size": 33.9}}}]}